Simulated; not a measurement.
{"series": "F on the dangling bonds in a stack of SiO₂ on the polar faces of Al₀.₂₅Ga₀.₇₅N", "what_changes": "the site", "about": "These values are gathered from the members' own records, and the series may have further members that aren't given here. A pair of members is compared in the methods that have both. The methods disagree on it if two put it in opposite orders, each by more than any stated margin, and it's otherwise too close to tell if one is within that margin. Signs are counted likewise. A percentage is null where the mean size is within the margin. Agreement between methods doesn't show that they're right.", "quantities": [{"quantity": "the binding energy against the free atoms or radicals, in eV, with the Fermi level at mid-gap in Al₀.₂₅Ga₀.₇₅N", "methods_and_checks": ["Plane-wave PAW DFT, with waves that fade out about a cutoff of 510 eV and end at 561, the one k-point (¼, ¼, ¼) and 0.01 eV of Gaussian smearing. The meta-GGA r²SCAN and the screened hybrid HSE06 each relaxed all the atoms, at a fixed lattice. The learned potential PET-MAD proposed the forms. Each defect is in its lowest held charge, and a group such as OH is whole unless a note says otherwise. A layer's band edges are calculated apart, in the same functional on a k-mesh, and lined up by the potential at its inner atoms. They are the bulk material's, and lack a thin layer's confinement, though a monolayer's are those of the lone sheet. A crystal's have r²SCAN's shift from spin–orbit coupling, which nothing else has, and a glass's lie in the tails of its bands. Against 10 measured activation energies of H₂'s reaction with dangling bonds and of the H's loss, with zero-point terms, HSE06 was 0.35 eV off on average (16% of their size). That missed our marks, but beat predicting no change between like cases. The others' mean misses were: HISS 0.36 eV (17%), r²SCAN 0.39 eV (18%). At the Si and Ge of a channel, its barriers counted from H₂ in the gas were on average 0.33 eV too low (21%), and its energies to free an H atom 0.48 eV too high (18%). Some of the measured barriers count from H₂ dissolved in the oxide, which could move that first error by 0.1 eV (6%) either way. Those are all in Si, SiGe, SiC or SiO₂, and no other material's, passivant's or step's energy was checked. r²SCAN's anharmonic X–H stretches were on average 2.6% from 12 measured ones, some of them on free surfaces. That failed our check, as it did no better between like cases than predicting no change. Against 10 measured levels of dangling bonds at Si and SiC under SiO₂, HSE06 was 0.58 eV off on average (28% of the gap). That failed our check, as it did no better between like cases than predicting no change. On Si its +1/0 levels were on average 0.31 eV too low (28%), and its 0/−1 levels 0.13 eV too high (12%). On SiC those of a C adatom over a second-layer C, which may not be the measured centre, were 2.01 eV too high (62%). On the hollow site, which was tried afterwards, its +1/0 level was 0.43 eV too low (13%), and its 0/−1 level 0.92 eV too high (28%). Against 46 measured levels of main-group defects in bulk crystals, placed in the middle of such stacks' channels, HSE06 gave a value for 43, and was 0.13 eV off on average (7% of the gap). That missed our marks, but beat predicting no change between like cases. Against 24 measured levels of transition metals placed likewise, HSE06 was 0.18 eV off on average (13% of the gap). That passed our check. Against 9 measured levels in insulators, which are less surely assigned, HSE06 gave a value for 7, and was 0.54 eV off on average (8% of the insulator's calculated gap), mostly too low. That missed our marks, but beat predicting no change between like cases. Against 36 measured valence offsets at insulators, HSE06 was 0.73 eV off on average (36% of their size), mostly too low. That missed our marks, but beat predicting no change between like cases. HSE06's isotropic hyperfine couplings were a median of 22% from 9 measured ones. That missed our marks, but beat predicting no change between like cases. For SiO₂ on the polar faces of Al₀.₂₅Ga₀.₇₅N, the HSE06 barrier for holes from Al₀.₂₅Ga₀.₇₅N into amorphous SiO₂, at its (0001) face, is 2.27 eV (70%) under one laboratory's measurement."], "members": [{"member": "a dangling bond on Ga, backed by three N, at H155, 0.5 Å into the Al₀.₂₅Ga₀.₇₅N from interface 1, the metal face, (0001), of Al₀.₂₅Ga₀.₇₅N under SiO₂", "note": "At mid-gap HSE06 has the charge +1 when bare, and 0 with the passivant. The stack was built round an H atom at this site, so a larger passivant may have less room than one that was there as the insulator grew. In HSE06's charge 0 the passivant has left the defect's own atoms, and bonds to Al141. In HSE06's charge −1 the passivant has left the defect's own atoms, and bonds to Al141. In HSE06's charge −2 the passivant has left the defect's own atoms, and bonds to Al141. With the passivant: In HSE06's charge 0, −1 and −2 every held start rebonded, so that the defect left the site at which it was made, or spread into the glass.", "HSE06": 4.95, "HISS": 5.07, "r²SCAN": 5.41}, {"member": "a dangling bond on Ga, backed by three N, at H156, 0.6 Å into the Al₀.₂₅Ga₀.₇₅N from interface 1, the metal face, (0001), of Al₀.₂₅Ga₀.₇₅N under SiO₂", "note": "At mid-gap HSE06 has the charge +1 when bare, and 0 with the passivant. The stack was built round an H atom at this site, so a larger passivant may have less room than one that was there as the insulator grew. In HSE06 the passivant isn't only a cap, as it also bonds to other atoms: in charge 0, Ga137. Such a charge's energies aren't those of one bond.", "HSE06": 4.12, "HISS": 4.21, "r²SCAN": 4.62}, {"member": "a dangling bond on N, backed by three Ga, at H173, 1.1 Å into the Al₀.₂₅Ga₀.₇₅N from interface 2, the N face, (000-1), of Al₀.₂₅Ga₀.₇₅N under SiO₂", "note": "The stack was built round an H atom at this site, so a larger passivant may have less room than one that was there as the insulator grew. In HSE06's charge −1 the passivant has left the defect's own atoms, and bonds to Ga169 and Si196. In HSE06's charge −2 the passivant has left the defect's own atoms, and bonds to Ga169 and Si196. With the passivant: In HSE06's charge −1 and −2 every held start rebonded, so that the defect left the site at which it was made, or spread into the glass. A level to a charge that stayed includes that rearrangement, which needn't be undone when the carrier returns. ", "HSE06": 1.91, "HISS": 1.82, "r²SCAN": 2.0}, {"member": "a dangling bond on N, backed by three Ga, at H176, 1.1 Å into the Al₀.₂₅Ga₀.₇₅N from interface 2, the N face, (000-1), of Al₀.₂₅Ga₀.₇₅N under SiO₂", "note": "At mid-gap HSE06 has the charge 0 when bare, and −1 with the passivant. The stack was built round an H atom at this site, so a larger passivant may have less room than one that was there as the insulator grew. In HSE06 the passivant isn't only a cap, as it also bonds to other atoms: in charge +1, Ga18. Such a charge's energies aren't those of one bond. In HSE06's charge −1 the passivant has left the defect's own atoms, and bonds to Ga18 and Si209. In HSE06's charge −2 the passivant has left the defect's own atoms, and bonds to Ga18 and Si209. Bare: In HSE06's charge +1 every held start rebonded, so that the defect left the site at which it was made, or spread into the glass. A level to a charge that stayed includes that rearrangement, which needn't be undone when the carrier returns. Bare: In charge +1 the atoms ended in different forms in HSE06 and r²SCAN, so part of their difference is one of structure. With the passivant: In HSE06's charge −1 and −2 every held start rebonded, so that the defect left the site at which it was made, or spread into the glass. A level to a charge that stayed includes that rearrangement, which needn't be undone when the carrier returns. With the passivant: In r²SCAN charge 0 lies 0.28 eV lower, by its relaxation alone, once the defect has moved to a site nearby, which isn't counted here.", "HSE06": 1.9, "HISS": 2.01, "r²SCAN": 2.4}, {"member": "a dangling bond on N, backed by two Al and one Ga, at H174, 1.0 Å into the Al₀.₂₅Ga₀.₇₅N from interface 2, the N face, (000-1), of Al₀.₂₅Ga₀.₇₅N under SiO₂", "note": "At mid-gap HSE06 has the charge −1 when bare, and 0 with the passivant. The stack was built round an H atom at this site, so a larger passivant may have less room than one that was there as the insulator grew. In HSE06's charge −1 the passivant has left the defect's own atoms, and bonds to Ga29 and Si192. In HSE06's charge −2 the passivant has left the defect's own atoms, and bonds to Ga29 and Si192. With the passivant: In HSE06's charge −1 and −2 every held start rebonded, so that the defect left the site at which it was made, or spread into the glass. A level to a charge that stayed includes that rearrangement, which needn't be undone when the carrier returns.", "HSE06": 1.79, "HISS": 1.92, "r²SCAN": 2.13}, {"member": "a dangling bond on N, backed by two Ga and one Al, at H175, 1.1 Å into the Al₀.₂₅Ga₀.₇₅N from interface 2, the N face, (000-1), of Al₀.₂₅Ga₀.₇₅N under SiO₂", "note": "At mid-gap HSE06 has the charge −1 when bare, and 0 with the passivant. The stack was built round an H atom at this site, so a larger passivant may have less room than one that was there as the insulator grew. In HSE06's charge −1 the passivant has left the defect's own atoms, and bonds to Ga18 and Si209. In HSE06's charge −2 the passivant has left the defect's own atoms, and bonds to Ga18 and Si209. With the passivant: In HSE06's charge −1 and −2 every held start rebonded, so that the defect left the site at which it was made, or spread into the glass. A level to a charge that stayed includes that rearrangement, which needn't be undone when the carrier returns.", "HSE06": 2.03, "HISS": 1.95, "r²SCAN": 2.14}], "agreement": {"margin": 0.05, "all methods": {"on_each_member's_sign": {"agree": 6, "disagree": 0}, "on_each_pair's_order": {"agree": 11, "disagree": 2, "too_close_to_tell": 2}}, "HISS against HSE06": {"on_each_member's_sign": {"agree": 6, "disagree": 0}, "on_each_pair's_order": {"agree": 11, "disagree": 2, "too_close_to_tell": 2}, "mean_difference": 0.0467, "mean_absolute_difference_as_percent_of_the_mean_size": 3.7, "mean_absolute_difference_in_changes_between_members_as_percent_of_their_mean_size": 7.6}, "r²SCAN against HSE06": {"on_each_member's_sign": {"agree": 6, "disagree": 0}, "on_each_pair's_order": {"agree": 11, "disagree": 2, "too_close_to_tell": 2}, "mean_difference": 0.333, "mean_absolute_difference_as_percent_of_the_mean_size": 12.0, "mean_absolute_difference_in_changes_between_members_as_percent_of_their_mean_size": 14.8}}}, {"quantity": "the energy that passivation takes up, in eV, with atoms exchanged with their elements and the Fermi level at mid-gap in Al₀.₂₅Ga₀.₇₅N", "methods_and_checks": ["Plane-wave PAW DFT, with waves that fade out about a cutoff of 510 eV and end at 561, the one k-point (¼, ¼, ¼) and 0.01 eV of Gaussian smearing. The meta-GGA r²SCAN and the screened hybrid HSE06 each relaxed all the atoms, at a fixed lattice. The learned potential PET-MAD proposed the forms. Each defect is in its lowest held charge, and a group such as OH is whole unless a note says otherwise. A layer's band edges are calculated apart, in the same functional on a k-mesh, and lined up by the potential at its inner atoms. They are the bulk material's, and lack a thin layer's confinement, though a monolayer's are those of the lone sheet. A crystal's have r²SCAN's shift from spin–orbit coupling, which nothing else has, and a glass's lie in the tails of its bands. Against 10 measured activation energies of H₂'s reaction with dangling bonds and of the H's loss, with zero-point terms, HSE06 was 0.35 eV off on average (16% of their size). That missed our marks, but beat predicting no change between like cases. The others' mean misses were: HISS 0.36 eV (17%), r²SCAN 0.39 eV (18%). At the Si and Ge of a channel, its barriers counted from H₂ in the gas were on average 0.33 eV too low (21%), and its energies to free an H atom 0.48 eV too high (18%). Some of the measured barriers count from H₂ dissolved in the oxide, which could move that first error by 0.1 eV (6%) either way. Those are all in Si, SiGe, SiC or SiO₂, and no other material's, passivant's or step's energy was checked. r²SCAN's anharmonic X–H stretches were on average 2.6% from 12 measured ones, some of them on free surfaces. That failed our check, as it did no better between like cases than predicting no change. Against 10 measured levels of dangling bonds at Si and SiC under SiO₂, HSE06 was 0.58 eV off on average (28% of the gap). That failed our check, as it did no better between like cases than predicting no change. On Si its +1/0 levels were on average 0.31 eV too low (28%), and its 0/−1 levels 0.13 eV too high (12%). On SiC those of a C adatom over a second-layer C, which may not be the measured centre, were 2.01 eV too high (62%). On the hollow site, which was tried afterwards, its +1/0 level was 0.43 eV too low (13%), and its 0/−1 level 0.92 eV too high (28%). Against 46 measured levels of main-group defects in bulk crystals, placed in the middle of such stacks' channels, HSE06 gave a value for 43, and was 0.13 eV off on average (7% of the gap). That missed our marks, but beat predicting no change between like cases. Against 24 measured levels of transition metals placed likewise, HSE06 was 0.18 eV off on average (13% of the gap). That passed our check. Against 9 measured levels in insulators, which are less surely assigned, HSE06 gave a value for 7, and was 0.54 eV off on average (8% of the insulator's calculated gap), mostly too low. That missed our marks, but beat predicting no change between like cases. Against 36 measured valence offsets at insulators, HSE06 was 0.73 eV off on average (36% of their size), mostly too low. That missed our marks, but beat predicting no change between like cases. HSE06's isotropic hyperfine couplings were a median of 22% from 9 measured ones. That missed our marks, but beat predicting no change between like cases. For SiO₂ on the polar faces of Al₀.₂₅Ga₀.₇₅N, the HSE06 barrier for holes from Al₀.₂₅Ga₀.₇₅N into amorphous SiO₂, at its (0001) face, is 2.27 eV (70%) under one laboratory's measurement."], "members": [{"member": "a dangling bond on Ga, backed by three N, at H155, 0.5 Å into the Al₀.₂₅Ga₀.₇₅N from interface 1, the metal face, (0001), of Al₀.₂₅Ga₀.₇₅N under SiO₂", "note": "At mid-gap HSE06 has the charge +1 when bare, and 0 with the passivant. The stack was built round an H atom at this site, so a larger passivant may have less room than one that was there as the insulator grew. In HSE06's charge 0 the passivant has left the defect's own atoms, and bonds to Al141. In HSE06's charge −1 the passivant has left the defect's own atoms, and bonds to Al141. In HSE06's charge −2 the passivant has left the defect's own atoms, and bonds to Al141. With the passivant: In HSE06's charge 0, −1 and −2 every held start rebonded, so that the defect left the site at which it was made, or spread into the glass.", "HSE06": -4.17, "HISS": -4.42, "r²SCAN": -4.56}, {"member": "a dangling bond on Ga, backed by three N, at H156, 0.6 Å into the Al₀.₂₅Ga₀.₇₅N from interface 1, the metal face, (0001), of Al₀.₂₅Ga₀.₇₅N under SiO₂", "note": "At mid-gap HSE06 has the charge +1 when bare, and 0 with the passivant. The stack was built round an H atom at this site, so a larger passivant may have less room than one that was there as the insulator grew. In HSE06 the passivant isn't only a cap, as it also bonds to other atoms: in charge 0, Ga137. Such a charge's energies aren't those of one bond.", "HSE06": -3.34, "HISS": -3.57, "r²SCAN": -3.76}, {"member": "a dangling bond on N, backed by three Ga, at H173, 1.1 Å into the Al₀.₂₅Ga₀.₇₅N from interface 2, the N face, (000-1), of Al₀.₂₅Ga₀.₇₅N under SiO₂", "note": "The stack was built round an H atom at this site, so a larger passivant may have less room than one that was there as the insulator grew. In HSE06's charge −1 the passivant has left the defect's own atoms, and bonds to Ga169 and Si196. In HSE06's charge −2 the passivant has left the defect's own atoms, and bonds to Ga169 and Si196. With the passivant: In HSE06's charge −1 and −2 every held start rebonded, so that the defect left the site at which it was made, or spread into the glass. A level to a charge that stayed includes that rearrangement, which needn't be undone when the carrier returns. ", "HSE06": -1.13, "HISS": -1.18, "r²SCAN": -1.14}, {"member": "a dangling bond on N, backed by three Ga, at H176, 1.1 Å into the Al₀.₂₅Ga₀.₇₅N from interface 2, the N face, (000-1), of Al₀.₂₅Ga₀.₇₅N under SiO₂", "note": "At mid-gap HSE06 has the charge 0 when bare, and −1 with the passivant. The stack was built round an H atom at this site, so a larger passivant may have less room than one that was there as the insulator grew. In HSE06 the passivant isn't only a cap, as it also bonds to other atoms: in charge +1, Ga18. Such a charge's energies aren't those of one bond. In HSE06's charge −1 the passivant has left the defect's own atoms, and bonds to Ga18 and Si209. In HSE06's charge −2 the passivant has left the defect's own atoms, and bonds to Ga18 and Si209. Bare: In HSE06's charge +1 every held start rebonded, so that the defect left the site at which it was made, or spread into the glass. A level to a charge that stayed includes that rearrangement, which needn't be undone when the carrier returns. Bare: In charge +1 the atoms ended in different forms in HSE06 and r²SCAN, so part of their difference is one of structure. With the passivant: In HSE06's charge −1 and −2 every held start rebonded, so that the defect left the site at which it was made, or spread into the glass. A level to a charge that stayed includes that rearrangement, which needn't be undone when the carrier returns. With the passivant: In r²SCAN charge 0 lies 0.28 eV lower, by its relaxation alone, once the defect has moved to a site nearby, which isn't counted here.", "HSE06": -1.12, "HISS": -1.36, "r²SCAN": -1.54}, {"member": "a dangling bond on N, backed by two Al and one Ga, at H174, 1.0 Å into the Al₀.₂₅Ga₀.₇₅N from interface 2, the N face, (000-1), of Al₀.₂₅Ga₀.₇₅N under SiO₂", "note": "At mid-gap HSE06 has the charge −1 when bare, and 0 with the passivant. The stack was built round an H atom at this site, so a larger passivant may have less room than one that was there as the insulator grew. In HSE06's charge −1 the passivant has left the defect's own atoms, and bonds to Ga29 and Si192. In HSE06's charge −2 the passivant has left the defect's own atoms, and bonds to Ga29 and Si192. With the passivant: In HSE06's charge −1 and −2 every held start rebonded, so that the defect left the site at which it was made, or spread into the glass. A level to a charge that stayed includes that rearrangement, which needn't be undone when the carrier returns.", "HSE06": -1.01, "HISS": -1.27, "r²SCAN": -1.28}, {"member": "a dangling bond on N, backed by two Ga and one Al, at H175, 1.1 Å into the Al₀.₂₅Ga₀.₇₅N from interface 2, the N face, (000-1), of Al₀.₂₅Ga₀.₇₅N under SiO₂", "note": "At mid-gap HSE06 has the charge −1 when bare, and 0 with the passivant. The stack was built round an H atom at this site, so a larger passivant may have less room than one that was there as the insulator grew. In HSE06's charge −1 the passivant has left the defect's own atoms, and bonds to Ga18 and Si209. In HSE06's charge −2 the passivant has left the defect's own atoms, and bonds to Ga18 and Si209. With the passivant: In HSE06's charge −1 and −2 every held start rebonded, so that the defect left the site at which it was made, or spread into the glass. A level to a charge that stayed includes that rearrangement, which needn't be undone when the carrier returns.", "HSE06": -1.26, "HISS": -1.3, "r²SCAN": -1.28}], "agreement": {"margin": 0.05, "all methods": {"on_each_member's_sign": {"agree": 6, "disagree": 0}, "on_each_pair's_order": {"agree": 11, "disagree": 2, "too_close_to_tell": 2}}, "HISS against HSE06": {"on_each_member's_sign": {"agree": 6, "disagree": 0}, "on_each_pair's_order": {"agree": 11, "disagree": 2, "too_close_to_tell": 2}, "mean_difference": -0.178, "mean_absolute_difference_as_percent_of_the_mean_size": 8.9, "mean_absolute_difference_in_changes_between_members_as_percent_of_their_mean_size": 7.6}, "r²SCAN against HSE06": {"on_each_member's_sign": {"agree": 6, "disagree": 0}, "on_each_pair's_order": {"agree": 11, "disagree": 2, "too_close_to_tell": 2}, "mean_difference": -0.255, "mean_absolute_difference_as_percent_of_the_mean_size": 12.7, "mean_absolute_difference_in_changes_between_members_as_percent_of_their_mean_size": 14.9}}}, {"quantity": "the level 0/−1 with the passivant, in eV over the valence edge of Al₀.₂₅Ga₀.₇₅N", "methods_and_checks": ["Plane-wave PAW DFT, with waves that fade out about a cutoff of 510 eV and end at 561, the one k-point (¼, ¼, ¼) and 0.01 eV of Gaussian smearing. The meta-GGA r²SCAN and the screened hybrid HSE06 each relaxed all the atoms, at a fixed lattice. The learned potential PET-MAD proposed the forms. Each defect is in its lowest held charge, and a group such as OH is whole unless a note says otherwise. A layer's band edges are calculated apart, in the same functional on a k-mesh, and lined up by the potential at its inner atoms. They are the bulk material's, and lack a thin layer's confinement, though a monolayer's are those of the lone sheet. A crystal's have r²SCAN's shift from spin–orbit coupling, which nothing else has, and a glass's lie in the tails of its bands. Against 10 measured activation energies of H₂'s reaction with dangling bonds and of the H's loss, with zero-point terms, HSE06 was 0.35 eV off on average (16% of their size). That missed our marks, but beat predicting no change between like cases. The others' mean misses were: HISS 0.36 eV (17%), r²SCAN 0.39 eV (18%). At the Si and Ge of a channel, its barriers counted from H₂ in the gas were on average 0.33 eV too low (21%), and its energies to free an H atom 0.48 eV too high (18%). Some of the measured barriers count from H₂ dissolved in the oxide, which could move that first error by 0.1 eV (6%) either way. Those are all in Si, SiGe, SiC or SiO₂, and no other material's, passivant's or step's energy was checked. r²SCAN's anharmonic X–H stretches were on average 2.6% from 12 measured ones, some of them on free surfaces. That failed our check, as it did no better between like cases than predicting no change. Against 10 measured levels of dangling bonds at Si and SiC under SiO₂, HSE06 was 0.58 eV off on average (28% of the gap). That failed our check, as it did no better between like cases than predicting no change. On Si its +1/0 levels were on average 0.31 eV too low (28%), and its 0/−1 levels 0.13 eV too high (12%). On SiC those of a C adatom over a second-layer C, which may not be the measured centre, were 2.01 eV too high (62%). On the hollow site, which was tried afterwards, its +1/0 level was 0.43 eV too low (13%), and its 0/−1 level 0.92 eV too high (28%). Against 46 measured levels of main-group defects in bulk crystals, placed in the middle of such stacks' channels, HSE06 gave a value for 43, and was 0.13 eV off on average (7% of the gap). That missed our marks, but beat predicting no change between like cases. Against 24 measured levels of transition metals placed likewise, HSE06 was 0.18 eV off on average (13% of the gap). That passed our check. Against 9 measured levels in insulators, which are less surely assigned, HSE06 gave a value for 7, and was 0.54 eV off on average (8% of the insulator's calculated gap), mostly too low. That missed our marks, but beat predicting no change between like cases. Against 36 measured valence offsets at insulators, HSE06 was 0.73 eV off on average (36% of their size), mostly too low. That missed our marks, but beat predicting no change between like cases. HSE06's isotropic hyperfine couplings were a median of 22% from 9 measured ones. That missed our marks, but beat predicting no change between like cases. For SiO₂ on the polar faces of Al₀.₂₅Ga₀.₇₅N, the HSE06 barrier for holes from Al₀.₂₅Ga₀.₇₅N into amorphous SiO₂, at its (0001) face, is 2.27 eV (70%) under one laboratory's measurement."], "members": [{"member": "a dangling bond on Ga, backed by three N, at H155, 0.5 Å into the Al₀.₂₅Ga₀.₇₅N from interface 1, the metal face, (0001), of Al₀.₂₅Ga₀.₇₅N under SiO₂", "note": "The stack was built round an H atom at this site, so a larger passivant may have less room than one that was there as the insulator grew. In HSE06's charge 0 the passivant has left the defect's own atoms, and bonds to Al141. In HSE06's charge −1 the passivant has left the defect's own atoms, and bonds to Al141. In HSE06's charge −2 the passivant has left the defect's own atoms, and bonds to Al141. With the passivant: In HSE06's charge 0, −1 and −2 every held start rebonded, so that the defect left the site at which it was made, or spread into the glass.", "HSE06": 3.79, "HISS": 4.25, "TASK": 3.06, "r²SCAN": 3.06}, {"member": "a dangling bond on N, backed by three Ga, at H173, 1.1 Å into the Al₀.₂₅Ga₀.₇₅N from interface 2, the N face, (000-1), of Al₀.₂₅Ga₀.₇₅N under SiO₂", "note": "The stack was built round an H atom at this site, so a larger passivant may have less room than one that was there as the insulator grew. In HSE06's charge −1 the passivant has left the defect's own atoms, and bonds to Ga169 and Si196. In HSE06's charge −2 the passivant has left the defect's own atoms, and bonds to Ga169 and Si196. With the passivant: In HSE06's charge −1 and −2 every held start rebonded, so that the defect left the site at which it was made, or spread into the glass. A level to a charge that stayed includes that rearrangement, which needn't be undone when the carrier returns. ", "HSE06": 2.45, "HISS": 2.78, "TASK": 1.87, "r²SCAN": 1.68}, {"member": "a dangling bond on N, backed by three Ga, at H176, 1.1 Å into the Al₀.₂₅Ga₀.₇₅N from interface 2, the N face, (000-1), of Al₀.₂₅Ga₀.₇₅N under SiO₂", "note": "The stack was built round an H atom at this site, so a larger passivant may have less room than one that was there as the insulator grew. In HSE06 the passivant isn't only a cap, as it also bonds to other atoms: in charge +1, Ga18. Such a charge's energies aren't those of one bond. In HSE06's charge −1 the passivant has left the defect's own atoms, and bonds to Ga18 and Si209. In HSE06's charge −2 the passivant has left the defect's own atoms, and bonds to Ga18 and Si209. Bare: In HSE06's charge +1 every held start rebonded, so that the defect left the site at which it was made, or spread into the glass. A level to a charge that stayed includes that rearrangement, which needn't be undone when the carrier returns. Bare: In charge +1 the atoms ended in different forms in HSE06 and r²SCAN, so part of their difference is one of structure. With the passivant: In HSE06's charge −1 and −2 every held start rebonded, so that the defect left the site at which it was made, or spread into the glass. A level to a charge that stayed includes that rearrangement, which needn't be undone when the carrier returns. With the passivant: In r²SCAN charge 0 lies 0.28 eV lower, by its relaxation alone, once the defect has moved to a site nearby, which isn't counted here.", "HSE06": 1.43, "HISS": 1.61, "TASK": 0.7, "r²SCAN": 0.7}, {"member": "a dangling bond on N, backed by two Al and one Ga, at H174, 1.0 Å into the Al₀.₂₅Ga₀.₇₅N from interface 2, the N face, (000-1), of Al₀.₂₅Ga₀.₇₅N under SiO₂", "note": "The stack was built round an H atom at this site, so a larger passivant may have less room than one that was there as the insulator grew. In HSE06's charge −1 the passivant has left the defect's own atoms, and bonds to Ga29 and Si192. In HSE06's charge −2 the passivant has left the defect's own atoms, and bonds to Ga29 and Si192. With the passivant: In HSE06's charge −1 and −2 every held start rebonded, so that the defect left the site at which it was made, or spread into the glass. A level to a charge that stayed includes that rearrangement, which needn't be undone when the carrier returns.", "HSE06": 1.9, "HISS": 2.11, "TASK": 1.25, "r²SCAN": 1.15}, {"member": "a dangling bond on N, backed by two Ga and one Al, at H175, 1.1 Å into the Al₀.₂₅Ga₀.₇₅N from interface 2, the N face, (000-1), of Al₀.₂₅Ga₀.₇₅N under SiO₂", "note": "The stack was built round an H atom at this site, so a larger passivant may have less room than one that was there as the insulator grew. In HSE06's charge −1 the passivant has left the defect's own atoms, and bonds to Ga18 and Si209. In HSE06's charge −2 the passivant has left the defect's own atoms, and bonds to Ga18 and Si209. With the passivant: In HSE06's charge −1 and −2 every held start rebonded, so that the defect left the site at which it was made, or spread into the glass. A level to a charge that stayed includes that rearrangement, which needn't be undone when the carrier returns.", "HSE06": 2.15, "HISS": 2.43, "TASK": 1.28, "r²SCAN": 1.35}], "agreement": {"margin": 0.05, "HISS against HSE06": {"on_each_member's_sign": {"agree": 5, "disagree": 0}, "on_each_pair's_order": {"agree": 10, "disagree": 0}, "mean_difference": 0.292, "mean_absolute_difference_as_percent_of_the_mean_size": 12.5, "mean_absolute_difference_in_changes_between_members_as_percent_of_their_mean_size": 12.9}, "TASK against HSE06": {"on_each_member's_sign": {"agree": 5, "disagree": 0}, "on_each_pair's_order": {"agree": 9, "disagree": 0, "too_close_to_tell": 1}, "mean_difference": -0.712, "mean_absolute_difference_as_percent_of_the_mean_size": 30.4, "mean_absolute_difference_in_changes_between_members_as_percent_of_their_mean_size": 12.5}, "r²SCAN against HSE06": {"on_each_member's_sign": {"agree": 5, "disagree": 0}, "on_each_pair's_order": {"agree": 10, "disagree": 0}, "mean_difference": -0.756, "mean_absolute_difference_as_percent_of_the_mean_size": 32.3, "mean_absolute_difference_in_changes_between_members_as_percent_of_their_mean_size": 3.4}}}, {"quantity": "the level −1/−2 with the passivant, in eV over the valence edge of Al₀.₂₅Ga₀.₇₅N", "methods_and_checks": ["Plane-wave PAW DFT, with waves that fade out about a cutoff of 510 eV and end at 561, the one k-point (¼, ¼, ¼) and 0.01 eV of Gaussian smearing. The meta-GGA r²SCAN and the screened hybrid HSE06 each relaxed all the atoms, at a fixed lattice. The learned potential PET-MAD proposed the forms. Each defect is in its lowest held charge, and a group such as OH is whole unless a note says otherwise. A layer's band edges are calculated apart, in the same functional on a k-mesh, and lined up by the potential at its inner atoms. They are the bulk material's, and lack a thin layer's confinement, though a monolayer's are those of the lone sheet. A crystal's have r²SCAN's shift from spin–orbit coupling, which nothing else has, and a glass's lie in the tails of its bands. Against 10 measured activation energies of H₂'s reaction with dangling bonds and of the H's loss, with zero-point terms, HSE06 was 0.35 eV off on average (16% of their size). That missed our marks, but beat predicting no change between like cases. The others' mean misses were: HISS 0.36 eV (17%), r²SCAN 0.39 eV (18%). At the Si and Ge of a channel, its barriers counted from H₂ in the gas were on average 0.33 eV too low (21%), and its energies to free an H atom 0.48 eV too high (18%). Some of the measured barriers count from H₂ dissolved in the oxide, which could move that first error by 0.1 eV (6%) either way. Those are all in Si, SiGe, SiC or SiO₂, and no other material's, passivant's or step's energy was checked. r²SCAN's anharmonic X–H stretches were on average 2.6% from 12 measured ones, some of them on free surfaces. That failed our check, as it did no better between like cases than predicting no change. Against 10 measured levels of dangling bonds at Si and SiC under SiO₂, HSE06 was 0.58 eV off on average (28% of the gap). That failed our check, as it did no better between like cases than predicting no change. On Si its +1/0 levels were on average 0.31 eV too low (28%), and its 0/−1 levels 0.13 eV too high (12%). On SiC those of a C adatom over a second-layer C, which may not be the measured centre, were 2.01 eV too high (62%). On the hollow site, which was tried afterwards, its +1/0 level was 0.43 eV too low (13%), and its 0/−1 level 0.92 eV too high (28%). Against 46 measured levels of main-group defects in bulk crystals, placed in the middle of such stacks' channels, HSE06 gave a value for 43, and was 0.13 eV off on average (7% of the gap). That missed our marks, but beat predicting no change between like cases. Against 24 measured levels of transition metals placed likewise, HSE06 was 0.18 eV off on average (13% of the gap). That passed our check. Against 9 measured levels in insulators, which are less surely assigned, HSE06 gave a value for 7, and was 0.54 eV off on average (8% of the insulator's calculated gap), mostly too low. That missed our marks, but beat predicting no change between like cases. Against 36 measured valence offsets at insulators, HSE06 was 0.73 eV off on average (36% of their size), mostly too low. That missed our marks, but beat predicting no change between like cases. HSE06's isotropic hyperfine couplings were a median of 22% from 9 measured ones. That missed our marks, but beat predicting no change between like cases. For SiO₂ on the polar faces of Al₀.₂₅Ga₀.₇₅N, the HSE06 barrier for holes from Al₀.₂₅Ga₀.₇₅N into amorphous SiO₂, at its (0001) face, is 2.27 eV (70%) under one laboratory's measurement."], "members": [{"member": "a dangling bond on Ga, backed by three N, at H155, 0.5 Å into the Al₀.₂₅Ga₀.₇₅N from interface 1, the metal face, (0001), of Al₀.₂₅Ga₀.₇₅N under SiO₂", "note": "The stack was built round an H atom at this site, so a larger passivant may have less room than one that was there as the insulator grew. In HSE06's charge 0 the passivant has left the defect's own atoms, and bonds to Al141. In HSE06's charge −1 the passivant has left the defect's own atoms, and bonds to Al141. In HSE06's charge −2 the passivant has left the defect's own atoms, and bonds to Al141. With the passivant: In HSE06's charge 0, −1 and −2 every held start rebonded, so that the defect left the site at which it was made, or spread into the glass.", "HSE06": 4.26, "HISS": 4.84, "TASK": 4.07, "r²SCAN": 3.64}, {"member": "a dangling bond on N, backed by three Ga, at H173, 1.1 Å into the Al₀.₂₅Ga₀.₇₅N from interface 2, the N face, (000-1), of Al₀.₂₅Ga₀.₇₅N under SiO₂", "note": "The stack was built round an H atom at this site, so a larger passivant may have less room than one that was there as the insulator grew. In HSE06's charge −1 the passivant has left the defect's own atoms, and bonds to Ga169 and Si196. In HSE06's charge −2 the passivant has left the defect's own atoms, and bonds to Ga169 and Si196. With the passivant: In HSE06's charge −1 and −2 every held start rebonded, so that the defect left the site at which it was made, or spread into the glass. A level to a charge that stayed includes that rearrangement, which needn't be undone when the carrier returns. ", "HSE06": 2.52, "HISS": 3.0, "TASK": 2.07, "r²SCAN": 2.04}, {"member": "a dangling bond on N, backed by three Ga, at H176, 1.1 Å into the Al₀.₂₅Ga₀.₇₅N from interface 2, the N face, (000-1), of Al₀.₂₅Ga₀.₇₅N under SiO₂", "note": "The stack was built round an H atom at this site, so a larger passivant may have less room than one that was there as the insulator grew. In HSE06 the passivant isn't only a cap, as it also bonds to other atoms: in charge +1, Ga18. Such a charge's energies aren't those of one bond. In HSE06's charge −1 the passivant has left the defect's own atoms, and bonds to Ga18 and Si209. In HSE06's charge −2 the passivant has left the defect's own atoms, and bonds to Ga18 and Si209. Bare: In HSE06's charge +1 every held start rebonded, so that the defect left the site at which it was made, or spread into the glass. A level to a charge that stayed includes that rearrangement, which needn't be undone when the carrier returns. Bare: In charge +1 the atoms ended in different forms in HSE06 and r²SCAN, so part of their difference is one of structure. With the passivant: In HSE06's charge −1 and −2 every held start rebonded, so that the defect left the site at which it was made, or spread into the glass. A level to a charge that stayed includes that rearrangement, which needn't be undone when the carrier returns. With the passivant: In r²SCAN charge 0 lies 0.28 eV lower, by its relaxation alone, once the defect has moved to a site nearby, which isn't counted here.", "HSE06": 2.43, "HISS": 2.89, "TASK": 2.0, "r²SCAN": 1.96}, {"member": "a dangling bond on N, backed by two Al and one Ga, at H174, 1.0 Å into the Al₀.₂₅Ga₀.₇₅N from interface 2, the N face, (000-1), of Al₀.₂₅Ga₀.₇₅N under SiO₂", "note": "The stack was built round an H atom at this site, so a larger passivant may have less room than one that was there as the insulator grew. In HSE06's charge −1 the passivant has left the defect's own atoms, and bonds to Ga29 and Si192. In HSE06's charge −2 the passivant has left the defect's own atoms, and bonds to Ga29 and Si192. With the passivant: In HSE06's charge −1 and −2 every held start rebonded, so that the defect left the site at which it was made, or spread into the glass. A level to a charge that stayed includes that rearrangement, which needn't be undone when the carrier returns.", "HSE06": 2.28, "HISS": 2.77, "TASK": 1.84, "r²SCAN": 1.78}, {"member": "a dangling bond on N, backed by two Ga and one Al, at H175, 1.1 Å into the Al₀.₂₅Ga₀.₇₅N from interface 2, the N face, (000-1), of Al₀.₂₅Ga₀.₇₅N under SiO₂", "note": "The stack was built round an H atom at this site, so a larger passivant may have less room than one that was there as the insulator grew. In HSE06's charge −1 the passivant has left the defect's own atoms, and bonds to Ga18 and Si209. In HSE06's charge −2 the passivant has left the defect's own atoms, and bonds to Ga18 and Si209. With the passivant: In HSE06's charge −1 and −2 every held start rebonded, so that the defect left the site at which it was made, or spread into the glass. A level to a charge that stayed includes that rearrangement, which needn't be undone when the carrier returns.", "HSE06": 2.37, "HISS": 2.79, "TASK": 1.98, "r²SCAN": 1.85}], "agreement": {"margin": 0.05, "HISS against HSE06": {"on_each_member's_sign": {"agree": 5, "disagree": 0}, "on_each_pair's_order": {"agree": 9, "disagree": 0, "too_close_to_tell": 1}, "mean_difference": 0.486, "mean_absolute_difference_as_percent_of_the_mean_size": 17.5, "mean_absolute_difference_in_changes_between_members_as_percent_of_their_mean_size": 8.5}, "TASK against HSE06": {"on_each_member's_sign": {"agree": 5, "disagree": 0}, "on_each_pair's_order": {"agree": 9, "disagree": 0, "too_close_to_tell": 1}, "mean_difference": -0.38, "mean_absolute_difference_as_percent_of_the_mean_size": 13.7, "mean_absolute_difference_in_changes_between_members_as_percent_of_their_mean_size": 13.9}, "r²SCAN against HSE06": {"on_each_member's_sign": {"agree": 5, "disagree": 0}, "on_each_pair's_order": {"agree": 10, "disagree": 0}, "mean_difference": -0.518, "mean_absolute_difference_as_percent_of_the_mean_size": 18.7, "mean_absolute_difference_in_changes_between_members_as_percent_of_their_mean_size": 8.3}}}]}